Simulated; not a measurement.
{"formula": "PrMn2Si2", "space_group": "I4/mmm", "property": "electric field gradients and quadrupole couplings", "method": {"name": "r²SCAN", "program": "our DFT code", "known_error": "In our tests on 74 crystals, none a known magnet or with a U, 83 quadrupole couplings lay typically 10% from the measured ones, but small ones can be far off, and in four salts with nearly degenerate d orbitals Fe's Mössbauer splittings were mostly 1.6 to 3 times too large."}, "notes": ["The gradients are for atoms at rest. Vzz is the tensor's principal value of largest size. A coupling is the size of eQVzz/h, for the isotope's tabulated quadrupole moment Q (Stone, IAEA, INDC(NDS)-0833, 2021).", "The gradients are those of the magnetic state, whose order, uneven filling of the orbitals or slight distortion can give a site a gradient or an asymmetry that the structure's symmetry forbids. Where it makes a site's atoms differ, the largest is given. An NQR line leaves out the hyperfine field of that order, which would split it.", "In our tests on five metals of lanthanides with 4f in the core, each relaxed in both codes, our DFT code's and VASP's gradients at atoms other than the lanthanide and Pt differed by up to a quarter, and small ones and their asymmetries by more.", "Any hyperfine field from the 4f moments of Pr is left out.", "The remaining notes are on the crystal's structure and ground state.", "Pr is calculated as trivalent, with its 4f electrons held in the core, so their moment and levels are left out. Its PAW file is pslibrary's, regenerated with an added f projector that was set by agreement with VASP.", "r²SCAN can give a metal moments that are too large, or that the real one lacks, and can choose the wrong order.", "r²SCAN's large moments on Mn made several metals' volumes over 5% too large in our tests."], "caution": "Some of these results are doubtful; see the notes after them.", "values": {"sites": {"Pr": {"Vzz_1e21_V_per_m2": null}, "Mn": {"Vzz_1e21_V_per_m2": -0.06, "asymmetry": 0.0, "Vzz_axis": "along c", "isotope": "55Mn", "quadrupole_coupling_size_MHz": 0.491, "highest_NQR_line_MHz": 0.147}, "Si": {"Vzz_1e21_V_per_m2": 2.85, "asymmetry": 0.0}}}, "structure": {"cell": {"a": 4.149, "c": 10.482}, "sites": [["Pr", "2a", 0, 0, 0], ["Mn", "4d", 0, 0.5, 0.25], ["Si", "4e", 0, 0, 0.382]], "relaxed_in": "r²SCAN", "starting_structure": "a measured one from the Crystallography Open Database"}, "ground_state": {"method": "r²SCAN", "program": "our DFT code", "energy_above_hull_meV_per_atom": 0, "magnetic_order_without_4f_moments": "antiferromagnetic"}, "notes_on_the_results": {"notes": ["In 10²¹ V/m², Vzz comes out as −0.54 (asymmetry 0.00) at Pr. That isn't given as a value, since the 4f electrons are frozen as a round shell, which leaves out their own gradient.", "By Löwdin's projections, Mn's d orbitals hold 5.64 electrons, and dxy + dx²−y² − (dxz + dyz)/2 − dz² is −0.05, with z along the axis of Vzz. These counts move charge from anions to cations, so they compare only between sites with like neighbours, and to about 0.03 electron. A positive imbalance makes Vzz more positive, but uneven p orbitals, which aren't counted, often outweigh it.", "At Si, a coarser mesh of k-points may change the gradient by up to a quarter, or by 0.04 × 10²¹ V/m² where it is small.", "The remaining notes are on the crystal's structure and ground state.", "Its volume ends 6% larger than in the measured structure from which it began, which is beyond the usual error."]}, "run_times": {"this_property": ["Our DFT code, r²SCAN single point with electric field gradients (5 atoms, 4,608 k-points, spin-polarised): 18 s on 16 vCPUs (AMD EPYC).", "Our DFT code, r²SCAN single point with electric field gradients (5 atoms, 2,025 k-points, spin-polarised): 35 s on 4 vCPUs (AMD EPYC).", "Our DFT code, r²SCAN single point (5 atoms, 1,568 k-points, spin-polarised): 34 s on 4 vCPUs (AMD EPYC).", "Together these used 9.4 vCPU-minutes."]}}